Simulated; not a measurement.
{"formula": "ZnS", "space_group": "P6_3mc", "property": "point defect", "of": {"defect": "S vacancy"}, "method": {"name": "HSE06 supercell at one k-point, with the atoms relaxed from where r²SCAN left them after a search in PBEsol, and corrected for its size, with r²SCAN's changes of energy in a larger supercell of 96 atoms", "program": "VASP 6.6.1, with our DFT code for the band gap and the permittivities, and pydefect 0.10.1 for the correction", "known_error": "Seven anion vacancies' levels were 0.5 eV from measured ones on average; those tests had no larger supercell and no relaxation in the hybrid."}, "notes": ["Charges from +2 to −4 were calculated, in a supercell of 48 atoms whose images lie 9.8 Å apart. There, at one mean-value k-point, away from Γ, VASP relaxed 19 defect structures with PBEsol, and then, with r²SCAN, the best at each charge that the defect held. A relaxation stops, often at its first step in the second functional, once it is predicted to gain under 4 meV more in the first or 8 meV in the second, and that gain is counted. One that runs out of steps may have up to 50 meV left. The size correction (after Kumagai and Oba) uses a static permittivity of 8.2 to 8.8 by axis.", "The remaining notes are on the crystal's structure and ground state.", "The gap in r²SCAN is typically 20 to 30% too narrow, by our tests."], "caution": "Some of these results are doubtful; see the notes after them.", "structure": {"cell": {"a": 3.806, "c": 6.245}, "sites": [["Zn", "2b", "1/3", "2/3", 0], ["S", "2b", "1/3", "2/3", 0.3743]], "relaxed_in": "r²SCAN", "starting_structure": "a measured one from the Crystallography Open Database"}, "values": {"host_band_gap_eV": 3.44, "stable_charges": [2, 0, -2], "further_charges_may_be_stable": true, "transition_levels": [{"charges": "+2/0", "above_valence_band_eV": 1.56, "below_conduction_band_eV": 1.88}, {"charges": "0/-2", "above_valence_band_eV": 3.19, "below_conduction_band_eV": 0.24}]}, "ground_state": {"method": "r²SCAN", "program": "our DFT code", "energy_above_hull_meV_per_atom": 0, "magnetic_order": "none"}, "notes_on_the_results": {"notes": ["VASP then relaxed the perfect cell and seven of the defect's structures in HSE06, on the same lattice. The perfect cell's atoms hardly moved. The valence-band top is the perfect cell's highest level, moved by r²SCAN's step from its k-point to the true top, and the gap of 3.4 eV is HSE06's by our DFT code.", "With r²SCAN, VASP also relaxed the states that are stable or nearly so in a larger supercell, of 96 atoms whose images lie 12.5 Å apart, and corrected them likewise. That changed their energies by +0.06 eV at +2, +0.01 eV at +1, −0.01 eV at 0, +0.02 eV at −1 and +0.08 eV at −2. HSE06 wasn't run in that cell, and its energies at those charges are given the same changes.", "As the Fermi level rises through the gap, the defect's charge goes from +2 to 0, then −2. (+2/0) lies 1.56 eV above the valence-band top and 1.88 eV below the conduction-band bottom. It takes more than one electron at once (negative U), and there the charge +1 lies 0.36 eV higher. (0/−2) lies 3.19 eV above the valence-band top and 0.24 eV below the conduction-band bottom. It takes more than one electron at once, but there the charge −1 lies 0.02 eV higher, so near that a negative U isn't shown.", "Counting from the valence-band top, the study from r²SCAN's energies, in the same gap, has (+2/0) at 1.57 eV; (0/−2) at 3.03 eV.", "At a charge of +2, its 4 nearest Zn (at first 2.33 Å away) move about 0.55 Å outwards. At a charge of 0, its 4 nearest Zn (at first 2.33 Å away) move by up to 0.6 Å outwards and 0.5 Å inwards. At a charge of −2, its 4 nearest Zn (at first 2.33 Å away) move by 0.3 to 0.6 Å inwards.", "The defect's own relaxation in HSE06 gained 0.02 eV at +2, 0.01 eV at +1, 0.03 eV at 0, 0.02 eV at −1, 0.03 eV at −2, 0.04 eV at −3 and 0.04 eV at −4.", "The following capture's numbers are only for information, and aren't settled, since one of its two states isn't counted as stable. At a charge of +1 the defect can capture a hole from the valence-band top, which frees 1.92 eV. The atoms then move, by 7.4 amu^½ Å in mass-weighted distance, and give 1.25 eV to phonons, so the emission peaks at 0.67 eV. Of that relaxation, 0.16 eV is the correction for the cell's size, mostly for the ions' polarisation beyond it. The motion and its forces are only those within the cell. By the forces that set off that motion, the phonons' mean energy is 17 meV, and so the Huang–Rhys factor is 75. That makes the band 0.34 eV wide at half its height in the cold, and 0.61 eV at 300 K. The two states' parabolas cross 0.09 eV up, which is the classical barrier to capture without light. Any error in HSE06's gap passes into these energies. This capture is at the level (+2/+1), 1.92 eV above the valence-band top and 1.52 eV below the conduction-band bottom. That isn't among the levels above, since the state at a charge of +1 misses being stable by 0.36 eV where it comes nearest. In that state, with one unpaired electron and 45% of the atoms' spin on three Zn, its 4 nearest Zn (at first 2.33 Å away) move by up to 0.3 Å outwards.", "That near the conduction-band bottom, and at so high a charge, (0/−2) may not lie in the gap at all, given the error of the correction for the cell's size.", "HSE06 often makes so wide a gap too narrow, by a few tenths of an eV or, in the widest, by over 2 eV, so levels may lie further from one edge or both than is given, and one just inside the true gap may be missed.", "Another form of this crystal is 3 meV per atom lower, so this one may be unstable to a distortion that this supercell can't hold."]}, "run_times": {"this_property": ["Our DFT code, r²SCAN single point (4 atoms, 144 k-points): 4 s on 4 vCPUs (Intel Xeon 6975P-C).", "Our DFT code, HSE06 single point (4 atoms, 144 k-points): 5 s on 16 vCPUs (AMD EPYC).", "Our DFT code, r²SCAN single point with band energies (4 atoms, 320 k-points, bands at 4 k-points): 2 s on 4 vCPUs (AMD EPYC 9R45).", "Our DFT code, r²SCAN DFPT Γ-point phonons, permittivity and Born charges with their ground state (4 atoms, 245 k-points, further k-points of its own for the field's response): 39 s on 4 vCPUs (Intel Xeon Platinum 8488C).", "pydefect, finite-size charge corrections, 34 runs: 1 to 3 s each on 4 vCPUs, summing to 75 s.", "Its runs, timed or not, include those on the perfect crystal, and the semilocal search for the defect's structures."]}}